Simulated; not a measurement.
{"formula": "CsAc(SO4)2", "space_group": "P2_1/m", "property": "spin–orbit splittings at the band edges", "method": {"name": "r²SCAN with spin–orbit coupling", "program": "dft", "known_error": "In our tests on 11 semiconductors with no atom heavier than tellurium, r²SCAN's split-off energies were typically 5% under the measured ones (in Carrier and Wei, arXiv:cond-mat/0403409), while its gaps are usually too narrow, and its spin splittings have had only one test against measurement (Sakano et al., arXiv:1205.3005)."}, "notes": ["The bands, and so the gap, were made self-consistent with spin–orbit coupling, with no atom moved.", "The crystal has an inversion, which with time reversal keeps every level twofold, so no band's spins are split.", "Coordinates of k are in the reciprocal axes of the conventional cell.", "The remaining notes are on the crystal's structure and ground state.", "The gap in r²SCAN is typically 20 to 30% too narrow, by our tests."], "structure": {"cell": {"a": 7.467, "b": 5.541, "c": 9.753, "beta": 100.59}, "sites": [["Cs", "2e", 0.1887, 0.25, 0.1913], ["Ac", "2e", 0.3088, 0.25, 0.7222], ["S", "2e", 0.6894, 0.25, 0.0763], ["S", "2e", 0.7766, 0.25, 0.5694], ["O", "2e", 0.5646, 0.25, 0.9411], ["O", "2e", 0.5901, 0.25, 0.1959], ["O", "2e", 0.6228, 0.25, 0.6464], ["O", "2e", 0.9494, 0.25, 0.6719], ["O", "4f", 0.1952, 0.5303, 0.9103], ["O", "4f", 0.2333, 0.5309, 0.5174]], "relaxed_in": "r²SCAN", "starting_structure": "a guess, made by putting other elements into another crystal's structure, and relaxing or resizing it with learned potentials"}, "values": {"r²SCAN_gap_without_the_coupling_eV": 6.45, "r²SCAN_gap_with_the_coupling_eV": 6.45, "valence_top_at": "near k = (0, 0.13, 0.5)", "conduction_bottom_at": "Γ", "valence_spin_splitting_meV": 0, "valence_spin_splitting_coefficient_α_eV_Å": 0, "conduction_spin_splitting_meV": 0, "conduction_spin_splitting_coefficient_α_eV_Å": 0}, "ground_state": {"method": "r²SCAN", "program": "dft", "energy_above_hull_meV_per_atom": 0, "magnetic_order": "none"}, "notes_on_the_results": {"notes": ["Without the coupling, neither edge is a threefold level that lies clear of the other bands, so no split-off energy is given.", "The remaining notes are on the crystal's structure and ground state.", "The crystal's relaxation began in space group P-1 with 24 atoms in the primitive cell, and ended within 0.03 Å of the higher symmetry of space group P2_1/m."]}, "run_times": {"this_property": ["r²SCAN+SOC single point with band energies (24 atoms, 24 k-points, with a search for the band edges over many further k-points): 40 min on 16 vCPUs (Intel Xeon)."]}}